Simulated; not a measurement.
{"formula": "C10H8Cl3NOS", "space_group": "P-1", "property": "Bader charges", "method": {"name": "r²SCAN+rVV10, with Bader's analysis of the density", "program": "our DFT code", "known_error": "In our tests on over 100 crystals, our DFT code's and VASP's mean charges of an element differed by 0.01 e in the median, and by about 0.3 e at most, in perchlorates, where our DFT code's match a calculation with all the electrons."}, "notes": ["Sites are numbered by element in the order of the structure's list, and are given only where an element's atoms differ by 0.05 e or more.", "A Bader charge is not an oxidation state: in a salt it's usually smaller, and in an alloy it also counts how the atoms share the space.", "Our own script averages the atoms' charges, and gives any maximum of the density on a bond between two like atoms of a non-metal or metalloid to those atoms.", "The remaining notes are on the crystal's structure and ground state.", "In a crystal of molecules, the gap in r²SCAN+rVV10 was typically 35 to 45% narrower than by G₀W₀ in our tests."], "values": {"mean_charges_e": {"C": 0.23, "H": 0.09, "O": -1.24, "N": -1.27, "S": 0.07, "Cl": -0.18}, "charges_of_unlike_sites_e": {"C1": 1.52, "C2": 0.0, "C3": -0.13, "C4": -0.03, "C5": 0.33, "C6": -0.03, "C7": 0.33, "C8": 0.38, "C9": -0.02, "C10": -0.03, "H1": 0.06, "H2": 0.08, "H3": 0.11, "H4": 0.1, "H5": 0.04, "H6": 0.04, "H7": 0.16, "H8": 0.09}, "mean_basin_volumes_Å3": {"C": 9.4, "H": 6.3, "O": 17.2, "N": 10.5, "S": 24.7, "Cl": 28.5}}, "structure": {"cell": {"a": 6.143, "b": 9.407, "c": 10.396, "alpha": 102.57, "beta": 90.68, "gamma": 99.55}, "sites": [["C", "2i", 0.0538, 0.1377, 0.4267], ["C", "2i", 0.028, 0.0979, 0.8209], ["C", "2i", 0.059, 0.2806, 0.5272], ["C", "2i", 0.0722, 0.2406, 0.8987], ["C", "2i", 0.1886, 0.0457, 0.7388], ["C", "2i", 0.2767, 0.3294, 0.8979], ["C", "2i", 0.299, 0.8061, 0.6275], ["C", "2i", 0.3154, 0.72, 0.7381], ["C", "2i", 0.3946, 0.1336, 0.7376], ["C", "2i", 0.438, 0.2746, 0.8183], ["H", "2i", 0.0541, 0.7189, 0.0387], ["H", "2i", 0.1301, 0.9718, 0.177], ["H", "2i", 0.1102, 0.2654, 0.6233], ["H", "2i", 0.1773, 0.3685, 0.5007], ["H", "2i", 0.31, 0.4408, 0.9588], ["H", "2i", 0.4016, 0.6576, 0.1837], ["H", "2i", 0.4655, 0.8656, 0.6206], ["H", "2i", 0.52, 0.0947, 0.6733], ["O", "2i", 0.2034, 0.0661, 0.4186], ["N", "2i", 0.1381, 0.9031, 0.6519], ["S", "2i", 0.2174, 0.679, 0.4693], ["Cl", "2i", 0.0526, 0.6203, 0.7627], ["Cl", "2i", 0.4205, 0.843, 0.8901], ["Cl", "2i", 0.496, 0.4047, 0.3098]], "relaxed_in": "r²SCAN+rVV10", "starting_structure": "a measured one from the Crystallography Open Database"}, "ground_state": {"method": "r²SCAN+rVV10", "program": "our DFT code", "energy_above_hull_meV_per_atom": 295, "magnetic_order": "none"}, "notes_on_the_results": {"notes": ["The basins leave out 2% of the cell, where the density is under 0.001 electrons per bohr³.", "The remaining notes are on the crystal's structure and ground state.", "Its volume ends 7% smaller than in the measured structure from which it began. The calculation leaves out thermal and zero-point expansion."]}, "run_times": {"this_property": ["Our DFT code, r²SCAN+rVV10 single point with Bader charges (48 atoms, 72 k-points): 29 s on 16 vCPUs (Intel Xeon)."]}}